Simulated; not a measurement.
{"formula": "Ac3O4I", "space_group": "P4/mmm", "property": "relaxed structure and formation energy", "method": {"name": "r²SCAN", "program": "dft", "known_error": "On oxides and halides in our tests, it missed measured formation enthalpies by 0.07 eV per atom and volumes by 1% on average."}, "notes": ["A learned potential took the relaxation's first steps, and DFT finished it. No distortion of lower symmetry was looked for, except any that an order of spins or orbitals brings, so the crystal may be unstable against one.", "The values with spin–orbit coupling rest on a further run, with no atom moved. All the others leave it out.", "The hull is built from a list of measured and predicted phases of these elements, in the same method. Most of those were relaxed by a learned potential and then loosely by DFT, which in a few left the potential's cell as it was.", "A label such as Ac1 counts that element's sites, in the structure's order.", "The formation energy is relative to fcc Ac, O₂ molecules and solid I₂.", "Our list of phases has no other structure of this formula, so none was compared.", "Actinium has no stable isotope, so this crystal is radioactive.", "The gap in r²SCAN is typically 20 to 30% too narrow, by our tests."], "values": {"formation_energy_eV_per_atom": -3.411, "energy_above_hull_meV_per_atom": 0, "cohesive_energy_eV_per_atom": 6.31, "band_gap_eV": 3.23, "gap_is_direct": false, "least_direct_gap_eV": 3.47, "density_g_per_cm3": 7.79, "volume_Å3_per_atom": 23.23, "magnetic_order": "none", "formation_energy_with_spin_orbit_eV_per_atom": -3.404, "band_gap_with_spin_orbit_eV": 3.2, "least_direct_gap_with_spin_orbit_eV": 3.35, "dimensions_of_bonding": 3, "is_polar": false, "nearest_neighbours_Å": {"Ac–O": 2.39, "Ac–I": 3.91}, "neighbours": {"Ac1": "8 O at 2.63 Å [AcO₈ cube]", "Ac2": "4 O at 2.39 Å and 4 I at 3.91 Å [AcO₄I₄ square antiprism]", "O": "4 Ac (2 at 2.39 and 2 at 2.63 Å)", "I": "8 Ac at 3.91 Å"}, "shortest_distances_of_other_pairs_Å": {"Ac–Ac": 3.99}, "lowest_mixture_of_other_formulas": [{"formula": "Ac2O3", "space_group": "P-3m1", "share_of_atoms": 0.625, "formation_energy_eV_per_atom": -3.6, "structure_is_from": "the Materials Project"}, {"formula": "AcOI", "space_group": "P4/nmm", "share_of_atoms": 0.375, "formation_energy_eV_per_atom": -3.076, "structure_is_by_analogy": true}], "energy_above_that_mixture_meV_per_atom": -8}, "structure": {"cell": {"a": 4.274, "c": 10.173}, "sites": [["Ac", "1a", 0, 0, 0], ["Ac", "2h", 0.5, 0.5, 0.2568], ["O", "4i", 0, 0.5, 0.1515], ["I", "1b", 0, 0, 0.5]], "relaxed_in": "r²SCAN", "before_relaxation": {"source": "a calculated one from the Alexandria database", "space_group": "P4/mmm", "cell": {"a": 4.282, "c": 10.26}, "sites": [["Ac", "1a", 0, 0, 0], ["Ac", "2h", 0.5, 0.5, 0.2557], ["O", "4i", 0, 0.5, 0.1509], ["I", "1b", 0, 0, 0.5]]}}, "notes_on_the_results": {"notes": ["Through its 8 O, Ac1 shares edges with 12 Ac. Through its 4 O and 4 I, Ac2 shares faces with 5 Ac, edges with 8 Ac, and corners with 8 Ac.", "The relaxed crystal is itself among the listed phases, one from Alexandria.", "No moments survive from a start with parallel spins.", "The band gap is indirect, from a point near k = (0.3, 0.3, 0) to Γ. The least direct gap lies at Γ. Here k is in the reciprocal axes of the conventional cell."]}, "run_times": {"relaxation_and_ground_state": ["The learned potential PET-MAD, first guess at the structure, which DFT may not use (8 atoms): 15 s on 4 vCPUs (AMD EPYC).", "r²SCAN single point, 3 runs (8 atoms): from 5 s (32 k-points) to 28 s (64 k-points, spin-polarised) on 4 vCPUs, summing to 43 s.", "r²SCAN relaxation (8 atoms, 64 k-points, 8 steps): 70 s on 4 vCPUs (Intel Xeon).", "r²SCAN single point with band energies, 2 runs (8 atoms, 64 k-points): 11 s (bands at 59 k-points) and 11 s (bands at 19 k-points) on 4 vCPUs.", "r²SCAN+SOC single point with band energies (8 atoms, 32 k-points, bands at 10 k-points): 42 s on 4 vCPUs (AMD EPYC).", "Together these used 13 vCPU-minutes."]}}